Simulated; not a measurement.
{"formula": "MnS", "space_group": "Amm2", "property": "band gap", "method": {"name": "HSE06, without phonons or spin–orbit coupling", "program": "dft", "known_error": "In our tests on eight chalcogenides of divalent manganese, HSE06 missed the measured gap by 0.3 eV on average, and was about 1 eV too narrow in the one oxide."}, "notes": ["Whether the gap is direct is judged in the zone of the magnetic cell, which is twice as large as the crystal's primitive cell and folds its bands.", "The remaining notes are on the crystal's structure and ground state.", "The competing phase MnS in space group F-43m has its ions in tetrahedra, and isn't the usual form, which is rock salt.", "r²SCAN can choose the wrong magnetic order, or give one to a crystal that really has none."], "caution": "The crystal's structure or ground state is in some doubt; see the notes after the results.", "values": {"band_gap_eV": 2.49, "gap_type": "direct", "least_direct_gap_eV": 2.49}, "structure": {"cell": {"a": 3.599, "b": 11.066, "c": 6.375}, "sites": [["Mn", "2a", 0, 0, 0], ["Mn", "4e", 0.5, 0.2079, 0.1141], ["S", "2b", 0.5, 0, 0.2449], ["S", "4d", 0, 0.191, 0.8377]], "relaxed_in": "r²SCAN", "starting_structure": "a calculated one from the Alexandria database"}, "ground_state": {"method": "r²SCAN", "program": "dft", "energy_above_hull_meV_per_atom": 140, "band_gap_eV": 1.36, "magnetic_order": "antiferromagnetic"}, "notes_on_the_results": {"notes": ["The remaining notes are on the crystal's structure and ground state.", "The crystal lies 140 meV per atom above another structure of this formula, a measured one (COD 9008854) in space group F-43m.", "Another structure of this formula, a measured one (COD 9008675) in space group Fm-3m, lies 96 meV per atom below the crystal.", "In rougher runs, whose k-points may differ, another magnetic order lies only 0.7 meV per Mn above the one that is given, and has a gap in r²SCAN that is about 0.3 eV narrower."]}, "run_times": {"this_property": ["HSE06 single point with band energies (12 atoms, 30 k-points, bands at 7 k-points, spin-polarised): 32 s on 16 vCPUs (Intel Xeon)."]}}